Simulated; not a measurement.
{"material": "amorphous B₀.₅Zr₀.₅O₁.₀₇N₀.₄₆ on 4H-SiC", "family": "amorphous insulators on GaN and silicon carbide", "design": {"channel": "4H-SiC", "host": "Zr", "guest": "B", "share": 0.5, "nitrogen": 0.3}, "what": "one periodic stack of amorphous B₀.₅Zr₀.₅O₁.₀₇N₀.₄₆ and 4H-SiC(0001), with two interfaces", "formula": "Zr22B22C120H24N24O53Si120", "method": "Quenched from the melt with the learned potential PET-MAD, and partly relaxed in r²SCAN with the channel's inner planes held. The barriers use this stack's line-up, HSE06 edges for the channel, and dielectric-dependent PBE0 edges for the vibrating glass. The channel is two mirrored halves, whose backs are capped with hydrogen and face each other across a gap.", "check_against_measurements": {"summary": "Barriers for holes were compared with 18 photoemission values from three groups, mostly of simple oxides on GaN. A change of insulator within one group's values was 0.63 eV off, against 1.03 eV for predicting no change, but among the metal oxides alone it was hardly better than predicting no change. Barriers for electrons failed the same check (1.6 eV off, no better than no change), and oxynitrides, the interface's own dipole and the other properties are unchecked.", "properties": {"barrier for holes": {"bar": "missed, with an error in a change of 0.63 eV, where 0.5 was allowed and predicting no change gives 1.03", "least_change_taken_as_resolved": "0.65 eV"}}, "failed": {"barrier for electrons": "an error in a change of 1.63 eV, against a bar of 0.50 and 1.60 for predicting no change"}}, "known_limit": "Against 12 measured cases on GaN and SiC, ten of this method's conduction edges were within about 0.8 eV, as often high as low. MgO's was about 3 eV too low, and that of an oxide of Al and Ti 1.5 eV too high. So a change in the barrier for electrons between insulators was no better than predicting none.", "caveats": ["By our own rule, a cell is partly crystallised if its cations' strongest Bragg peak is over half a perfect crystal's. Glassy ones have 0.15 to 0.4 of it, and some lie between.", "The hybrid's gaps of these glasses can miss those of real films by about 2 eV either way. Silica's is 9.9 eV against a measured 8.9 (Afanas'ev and Stesmans, 2000), and MgO's barriers on GaN are 2.3 eV for holes and 0.1 for electrons, against a measured 1.2 and 2.8 (Supardan and colleagues, 2019)."], "quench_ps": 13.8, "partly_crystallised": false, "strongest_bragg_peak_of_the_cations": 0.186, "barriers_ev": {"electrons": 0.383, "holes": 1.451}, "r2scan_gap_at_one_k_point_ev": 2.234, "largest_force_left_ev_angstrom": 0.103, "structure_from_learned_potential": {"lattice_angstrom": [[9.228, 5.328, 0.0], [-9.228, 5.328, 0.0], [0.0, 0.0, 45.285]], "sites_fractional": [["Si", 0.9989, 0.5079, 0.6078], ["Si", 0.1697, 0.8397, 0.6044], ["Si", 0.0062, 0.0078, 0.604], ["Si", 0.1703, 0.3408, 0.6041], ["Si", 0.3446, 0.6712, 0.6089], ["Si", 0.3355, 0.1707, 0.604], ["Si", 0.5016, 0.5028, 0.6004], ["Si", 0.6736, 0.8399, 0.6034], ["Si", 0.5015, 0.0062, 0.6062], ["Si", 0.6668, 0.3419, 0.6062], ["Si", 0.8376, 0.6722, 0.6016], ["Si", 0.8344, 0.1704, 0.6073], ["C", 0.1733, 0.6708, 0.5943], ["C", 0.3362, 0.0046, 0.5908], ["C", 0.1704, 0.1729, 0.5907], ["C", 0.3352, 0.5069, 0.5904], ["C", 0.5036, 0.8388, 0.5927], ["C", 0.5007, 0.3349, 0.5902], ["C", 0.6702, 0.6721, 0.5895], ["C", 0.8388, 0.0074, 0.591], ["C", 0.6688, 0.1727, 0.5932], ["C", 0.8346, 0.503, 0.5905], ["C", 0.0048, 0.8406, 0.5903], ["C", 0.0002, 0.3395, 0.5934], ["Si", 0.1683, 0.6668, 0.5508], ["Si", 0.3339, 0.0007, 0.5494], ["Si", 0.1672, 0.1675, 0.5491], ["Si", 0.3329, 0.5017, 0.5491], ["Si", 0.4997, 0.8339, 0.5502], ["Si", 0.5001, 0.3328, 0.5489], ["Si", 0.6674, 0.6678, 0.5484], ["Si", 0.8343, 0.0017, 0.5494], ["Si", 0.6672, 0.1678, 0.5505], ["Si", 0.8335, 0.4996, 0.5493], ["Si", 0.0011, 0.8349, 0.5489], ["Si", 0.9993, 0.3345, 0.5505], ["C", 0.1667, 0.5, 0.5358], ["C", 0.3333, 0.8333, 0.5358], ["C", 0.1667, 1.0, 0.5358], ["C", 0.3333, 0.3333, 0.5358], ["C", 0.5, 0.6667, 0.5358], ["C", 0.5, 0.1667, 0.5358], ["C", 0.6667, 0.5, 0.5358], ["C", 0.8333, 0.8333, 0.5358], ["C", 0.6667, 1.0, 0.5358], ["C", 0.8333, 0.3333, 0.5358], ["C", 0.0, 0.6667, 0.5358], ["C", 0.0, 0.1667, 0.5358], ["Si", 0.1667, 0.5, 0.4939], ["Si", 0.3333, 0.8333, 0.4939], ["Si", 0.1667, 1.0, 0.4939], ["Si", 0.3333, 0.3333, 0.4939], ["Si", 0.5, 0.6667, 0.4939], ["Si", 0.5, 0.1667, 0.4939], ["Si", 0.6667, 0.5, 0.4939], ["Si", 0.8333, 0.8333, 0.4939], ["Si", 0.6667, 1.0, 0.4939], ["Si", 0.8333, 0.3333, 0.4939], ["Si", 0.0, 0.6667, 0.4939], ["Si", 0.0, 0.1667, 0.4939], ["C", 0.1667, 0.6667, 0.48], ["C", 0.3333, 0.0, 0.48], ["C", 0.1667, 0.1667, 0.48], ["C", 0.3333, 0.5, 0.48], ["C", 0.5, 0.8333, 0.48], ["C", 0.5, 0.3333, 0.48], ["C", 0.6667, 0.6667, 0.48], ["C", 0.8333, 0.0, 0.48], ["C", 0.6667, 0.1667, 0.48], ["C", 0.8333, 0.5, 0.48], ["C", 0.0, 0.8333, 0.48], ["C", 0.0, 0.3333, 0.48], ["Si", 0.1667, 0.6667, 0.4383], ["Si", 0.3333, 0.0, 0.4383], ["Si", 0.1667, 0.1667, 0.4383], ["Si", 0.3333, 0.5, 0.4383], ["Si", 0.5, 0.8333, 0.4383], ["Si", 0.5, 0.3333, 0.4383], ["Si", 0.6667, 0.6667, 0.4383], ["Si", 0.8333, 0.0, 0.4383], ["Si", 0.6667, 0.1667, 0.4383], ["Si", 0.8333, 0.5, 0.4383], ["Si", 0.0, 0.8333, 0.4383], ["Si", 0.0, 0.3333, 0.4383], ["C", 1.0, 0.5, 0.4246], ["C", 0.1667, 0.8333, 0.4246], ["C", 0.0, 0.0, 0.4246], ["C", 0.1667, 0.3333, 0.4246], ["C", 0.3333, 0.6667, 0.4246], ["C", 0.3333, 0.1667, 0.4246], ["C", 0.5, 0.5, 0.4246], ["C", 0.6667, 0.8333, 0.4246], ["C", 0.5, 1.0, 0.4246], ["C", 0.6667, 0.3333, 0.4246], ["C", 0.8333, 0.6667, 0.4246], ["C", 0.8333, 0.1667, 0.4246], ["Si", 1.0, 0.5, 0.3827], ["Si", 0.1667, 0.8333, 0.3827], ["Si", 0.0, 0.0, 0.3827], ["Si", 0.1667, 0.3333, 0.3827], ["Si", 0.3333, 0.6667, 0.3827], ["Si", 0.3333, 0.1667, 0.3827], ["Si", 0.5, 0.5, 0.3827], ["Si", 0.6667, 0.8333, 0.3827], ["Si", 0.5, 1.0, 0.3827], ["Si", 0.6667, 0.3333, 0.3827], ["Si", 0.8333, 0.6667, 0.3827], ["Si", 0.8333, 0.1667, 0.3827], ["C", 0.1667, 0.6667, 0.3688], ["C", 0.3333, 0.0, 0.3688], ["C", 0.1667, 0.1667, 0.3688], ["C", 0.3333, 0.5, 0.3688], ["C", 0.5, 0.8333, 0.3688], ["C", 0.5, 0.3333, 0.3688], ["C", 0.6667, 0.6667, 0.3688], ["C", 0.8333, 0.0, 0.3688], ["C", 0.6667, 0.1667, 0.3688], ["C", 0.8333, 0.5, 0.3688], ["C", 0.0, 0.8333, 0.3688], ["C", 0.0, 0.3333, 0.3688], ["H", 0.1667, 0.6667, 0.3452], ["H", 0.3333, 0.0, 0.3452], ["H", 0.1667, 0.1667, 0.3452], ["H", 0.3333, 0.5, 0.3452], ["H", 0.5, 0.8333, 0.3452], ["H", 0.5, 0.3333, 0.3452], ["H", 0.6667, 0.6667, 0.3452], ["H", 0.8333, 0.0, 0.3452], ["H", 0.6667, 0.1667, 0.3452], ["H", 0.8333, 0.5, 0.3452], ["H", 0.0, 0.8333, 0.3452], ["H", 0.0, 0.3333, 0.3452], ["Si", 0.0085, 0.5041, 0.9994], ["Si", 0.1665, 0.8364, 0.0036], ["Si", 0.9972, 0.998, 0.9986], ["Si", 0.1726, 0.3395, 0.9984], ["Si", 0.3362, 0.6694, 0.0018], ["Si", 0.3352, 0.1653, 0.0005], ["Si", 0.4967, 0.4945, 0.9992], ["Si", 0.6558, 0.8256, 0.004], ["Si", 0.4926, 0.9984, 0.9976], ["Si", 0.6682, 0.3368, 0.9993], ["Si", 0.8353, 0.6723, 0.9985], ["Si", 0.833, 0.1677, 0.9995], ["C", 0.1689, 0.6679, 0.0151], ["C", 0.3348, 0.002, 0.0155], ["C", 0.165, 0.167, 0.0115], ["C", 0.3352, 0.5013, 0.0149], ["C", 0.4971, 0.8367, 0.0151], ["C", 0.5011, 0.3327, 0.0146], ["C", 0.6653, 0.6626, 0.0138], ["C", 0.8297, 0.9977, 0.0128], ["C", 0.6652, 0.1658, 0.0119], ["C", 0.8386, 0.5043, 0.0118], ["C", 0.9976, 0.8355, 0.0146], ["C", 0.0014, 0.3325, 0.0129], ["Si", 0.167, 0.6662, 0.0562], ["Si", 0.3347, 0.001, 0.0562], ["Si", 0.1663, 0.1669, 0.0547], ["Si", 0.3335, 0.4998, 0.0558], ["Si", 0.4987, 0.8341, 0.0563], ["Si", 0.5002, 0.3332, 0.0556], ["Si", 0.6663, 0.6649, 0.0556], ["Si", 0.8332, 1.0, 0.0555], ["Si", 0.6657, 0.1661, 0.0547], ["Si", 0.8347, 0.5012, 0.0547], ["Si", 0.9991, 0.8339, 0.0558], ["Si", 0.0005, 0.3333, 0.0551], ["C", 0.1667, 0.5, 0.0694], ["C", 0.3333, 0.8333, 0.0694], ["C", 0.1667, 1.0, 0.0694], ["C", 0.3333, 0.3333, 0.0694], ["C", 0.5, 0.6667, 0.0694], ["C", 0.5, 0.1667, 0.0694], ["C", 0.6667, 0.5, 0.0694], ["C", 0.8333, 0.8333, 0.0694], ["C", 0.6667, 1.0, 0.0694], ["C", 0.8333, 0.3333, 0.0694], ["C", 0.0, 0.6667, 0.0694], ["C", 0.0, 0.1667, 0.0694], ["Si", 0.1667, 0.5, 0.1112], ["Si", 0.3333, 0.8333, 0.1112], ["Si", 0.1667, 1.0, 0.1112], ["Si", 0.3333, 0.3333, 0.1112], ["Si", 0.5, 0.6667, 0.1112], ["Si", 0.5, 0.1667, 0.1112], ["Si", 0.6667, 0.5, 0.1112], ["Si", 0.8333, 0.8333, 0.1112], ["Si", 0.6667, 1.0, 0.1112], ["Si", 0.8333, 0.3333, 0.1112], ["Si", 0.0, 0.6667, 0.1112], ["Si", 0.0, 0.1667, 0.1112], ["C", 0.1667, 0.6667, 0.1251], ["C", 0.3333, 0.0, 0.1251], ["C", 0.1667, 0.1667, 0.1251], ["C", 0.3333, 0.5, 0.1251], ["C", 0.5, 0.8333, 0.1251], ["C", 0.5, 0.3333, 0.1251], ["C", 0.6667, 0.6667, 0.1251], ["C", 0.8333, 0.0, 0.1251], ["C", 0.6667, 0.1667, 0.1251], ["C", 0.8333, 0.5, 0.1251], ["C", 0.0, 0.8333, 0.1251], ["C", 0.0, 0.3333, 0.1251], ["Si", 0.1667, 0.6667, 0.1668], ["Si", 0.3333, 0.0, 0.1668], ["Si", 0.1667, 0.1667, 0.1668], ["Si", 0.3333, 0.5, 0.1668], ["Si", 0.5, 0.8333, 0.1668], ["Si", 0.5, 0.3333, 0.1668], ["Si", 0.6667, 0.6667, 0.1668], ["Si", 0.8333, 0.0, 0.1668], ["Si", 0.6667, 0.1667, 0.1668], ["Si", 0.8333, 0.5, 0.1668], ["Si", 0.0, 0.8333, 0.1668], ["Si", 0.0, 0.3333, 0.1668], ["C", 1.0, 0.5, 0.1806], ["C", 0.1667, 0.8333, 0.1806], ["C", 0.0, 0.0, 0.1806], ["C", 0.1667, 0.3333, 0.1806], ["C", 0.3333, 0.6667, 0.1806], ["C", 0.3333, 0.1667, 0.1806], ["C", 0.5, 0.5, 0.1806], ["C", 0.6667, 0.8333, 0.1806], ["C", 0.5, 1.0, 0.1806], ["C", 0.6667, 0.3333, 0.1806], ["C", 0.8333, 0.6667, 0.1806], ["C", 0.8333, 0.1667, 0.1806], ["Si", 1.0, 0.5, 0.2224], ["Si", 0.1667, 0.8333, 0.2224], ["Si", 0.0, 0.0, 0.2224], ["Si", 0.1667, 0.3333, 0.2224], ["Si", 0.3333, 0.6667, 0.2224], ["Si", 0.3333, 0.1667, 0.2224], ["Si", 0.5, 0.5, 0.2224], ["Si", 0.6667, 0.8333, 0.2224], ["Si", 0.5, 1.0, 0.2224], ["Si", 0.6667, 0.3333, 0.2224], ["Si", 0.8333, 0.6667, 0.2224], ["Si", 0.8333, 0.1667, 0.2224], ["C", 0.1667, 0.6667, 0.2363], ["C", 0.3333, 0.0, 0.2363], ["C", 0.1667, 0.1667, 0.2363], ["C", 0.3333, 0.5, 0.2363], ["C", 0.5, 0.8333, 0.2363], ["C", 0.5, 0.3333, 0.2363], ["C", 0.6667, 0.6667, 0.2363], ["C", 0.8333, 0.0, 0.2363], ["C", 0.6667, 0.1667, 0.2363], ["C", 0.8333, 0.5, 0.2363], ["C", 0.0, 0.8333, 0.2363], ["C", 0.0, 0.3333, 0.2363], ["H", 0.1667, 0.6667, 0.26], ["H", 0.3333, 0.0, 0.26], ["H", 0.1667, 0.1667, 0.26], ["H", 0.3333, 0.5, 0.26], ["H", 0.5, 0.8333, 0.26], ["H", 0.5, 0.3333, 0.26], ["H", 0.6667, 0.6667, 0.26], ["H", 0.8333, 0.0, 0.26], ["H", 0.6667, 0.1667, 0.26], ["H", 0.8333, 0.5, 0.26], ["H", 0.0, 0.8333, 0.26], ["H", 0.0, 0.3333, 0.26], ["O", 0.3419, 0.1612, 0.9646], ["O", 0.3999, 0.4994, 0.7464], ["O", 0.5942, 0.1052, 0.8333], ["Zr", 0.2231, 0.2338, 0.6698], ["B", 0.4823, 0.7499, 0.9493], ["Zr", 0.4967, 0.9843, 0.9089], ["N", 0.0091, 0.7359, 0.8396], ["N", 0.0297, 0.5437, 0.7264], ["B", 0.4378, 0.5312, 0.6936], ["N", 0.9789, 0.5295, 0.6453], ["N", 0.7098, 0.371, 0.7771], ["O", 0.5767, 0.877, 0.8251], ["B", 0.8006, 0.9309, 0.7307], ["B", 0.2411, 0.9148, 0.8918], ["N", 0.3544, 0.9603, 0.8709], ["N", 0.34, 0.6614, 0.9623], ["O", 0.02, 0.1898, 0.6888], ["Zr", 0.9374, 0.5097, 0.7693], ["Zr", 0.0261, 0.7901, 0.9328], ["N", 0.9004, 0.3394, 0.9208], ["O", 0.8447, 0.8023, 0.9077], ["O", 0.5579, 0.1914, 0.9082], ["O", 0.5369, 0.806, 0.9221], ["N", 0.4795, 0.4708, 0.9618], ["B", 0.3406, 0.6814, 0.6777], ["O", 0.9002, 0.2849, 0.7617], ["O", 0.3419, 0.3447, 0.9201], ["B", 0.3422, 0.4051, 0.9469], ["B", 0.3727, 0.6039, 0.7332], ["B", 0.3904, 0.3791, 0.7318], ["O", 0.8516, 0.6784, 0.6375], ["O", 0.015, 0.0213, 0.6413], ["N", 0.3408, 0.5867, 0.7013], ["Zr", 0.7871, 0.8905, 0.9373], ["N", 0.203, 0.3855, 0.96], ["O", 0.8331, 0.156, 0.9624], ["B", 0.5141, 0.0415, 0.7472], ["Zr", 0.319, 0.9699, 0.6685], ["B", 0.6113, 0.9889, 0.8432], ["N", 0.8579, 0.0897, 0.7316], ["O", 0.5074, 0.3225, 0.8239], ["O", 0.9716, 0.9829, 0.9615], ["Zr", 0.2156, 0.7429, 0.7352], ["Zr", 0.2322, 0.0658, 0.7394], ["B", 0.5932, 0.6099, 0.8354], ["N", 0.3955, 0.3774, 0.6994], ["N", 0.9402, 0.4228, 0.8114], ["N", 0.5703, 0.6213, 0.6804], ["O", 0.8456, 0.7006, 0.9625], ["O", 0.8582, 0.4407, 0.8747], ["N", 0.864, 0.5981, 0.6845], ["O", 0.1323, 0.2662, 0.8148], ["O", 0.6715, 0.0004, 0.8714], ["Zr", 0.9155, 0.8361, 0.8615], ["Zr", 0.9194, 0.4329, 0.6895], ["O", 0.1058, 0.9074, 0.8907], ["O", 0.9809, 0.5962, 0.9207], ["B", 0.7939, 0.1581, 0.7484], ["N", 0.8363, 0.8788, 0.7049], ["N", 0.275, 0.8745, 0.9197], ["O", 0.1529, 0.4702, 0.8611], ["O", 0.6899, 0.8421, 0.6395], ["Zr", 0.8436, 0.9875, 0.665], ["Zr", 0.7513, 0.2359, 0.8012], ["O", 0.1847, 0.3432, 0.64], ["B", 0.9741, 0.4822, 0.9354], ["Zr", 0.6339, 0.4452, 0.6806], ["Zr", 0.6195, 0.4828, 0.7702], ["B", 0.9086, 0.6101, 0.6539], ["O", 0.6539, 0.3608, 0.6417], ["O", 0.608, 0.6197, 0.8045], ["O", 0.7357, 0.8488, 0.7557], ["O", 0.3078, 0.2458, 0.8558], ["O", 0.9357, 0.0545, 0.8696], ["O", 0.9155, 0.9044, 0.8179], ["Zr", 0.1204, 0.2771, 0.8568], ["Zr", 0.058, 0.8369, 0.798], ["O", 0.5038, 0.5092, 0.6363], ["Zr", 0.0238, 0.1601, 0.7794], ["O", 0.6705, 0.5337, 0.7275], ["O", 0.1701, 0.8563, 0.6407], ["O", 0.6995, 0.7176, 0.8511], ["B", 0.1997, 0.5193, 0.9587], ["N", 0.3783, 0.9863, 0.7382], ["N", 0.1718, 0.8474, 0.9668], ["O", 0.407, 0.2863, 0.7499], ["O", 0.3779, 0.709, 0.7498], ["O", 0.6165, 0.7999, 0.9674], ["O", 0.8648, 0.667, 0.7693], ["O", 0.3297, 0.1658, 0.6411], ["O", 0.1303, 0.7095, 0.7777], ["B", 0.8749, 0.3412, 0.8892], ["O", 0.4825, 0.0077, 0.6425], ["O", 0.4714, 0.5003, 0.8485], ["N", 0.0731, 0.0076, 0.7695], ["O", 0.1257, 0.2314, 0.7361], ["O", 0.8865, 0.2378, 0.8716], ["B", 0.8286, 0.0888, 0.8801], ["O", 0.8303, 0.153, 0.6437], ["Zr", 0.0197, 0.5486, 0.8463], ["B", 0.4972, 0.6159, 0.6532], ["B", 0.8559, 0.2021, 0.9339], ["Zr", 0.8731, 0.7212, 0.722], ["O", 0.7146, 0.3199, 0.6981], ["B", 0.3048, 0.9008, 0.951], ["Zr", 0.7236, 0.8558, 0.8009], ["O", 0.6664, 0.3423, 0.9636], ["O", 0.2977, 0.7795, 0.6864], ["O", 0.2661, 0.9923, 0.8068], ["O", 0.826, 0.0806, 0.8001], ["O", 0.2322, 0.0746, 0.6936], ["O", 0.096, 0.843, 0.7251], ["B", 0.4305, 0.3601, 0.8423], ["B", 0.0063, 0.1751, 0.7188], ["N", 0.4567, 0.9724, 0.9598], ["Zr", 0.3911, 0.1017, 0.838], ["Zr", 0.4942, 0.2944, 0.9375], ["N", 0.6481, 0.0984, 0.7572], ["N", 0.388, 0.6634, 0.6479], ["O", 0.8149, 0.08, 0.9144], ["N", 0.0561, 0.5094, 0.9626]]}, "structure_after_r2scan": {"lattice_angstrom": [[9.228, 5.328, 0.0], [-9.228, 5.328, 0.0], [0.0, 0.0, 45.285]], "sites_fractional": [["Si", 0.9966, 0.5042, 0.6079], ["Si", 0.1675, 0.8365, 0.6044], ["Si", 0.0039, 0.0045, 0.604], ["Si", 0.1696, 0.3373, 0.6045], ["Si", 0.342, 0.6675, 0.609], ["Si", 0.3343, 0.1677, 0.6044], ["Si", 0.5018, 0.5009, 0.6008], ["Si", 0.6703, 0.8353, 0.6034], ["Si", 0.4997, 0.0026, 0.6061], ["Si", 0.6658, 0.3389, 0.6055], ["Si", 0.8365, 0.6696, 0.6018], ["Si", 0.8323, 0.168, 0.6074], ["C", 0.171, 0.6679, 0.5942], ["C", 0.3346, 0.0018, 0.5909], ["C", 0.169, 0.1698, 0.5908], ["C", 0.3346, 0.5037, 0.5907], ["C", 0.5015, 0.8356, 0.5925], ["C", 0.499, 0.3326, 0.5902], ["C", 0.6694, 0.6695, 0.5894], ["C", 0.8363, 0.0041, 0.5912], ["C", 0.6671, 0.1697, 0.5929], ["C", 0.8336, 0.501, 0.5902], ["C", 0.0032, 0.8382, 0.5902], ["C", 0.9996, 0.3366, 0.5935], ["Si", 0.168, 0.6663, 0.5508], ["Si", 0.3337, 0.0003, 0.5494], ["Si", 0.167, 0.167, 0.5493], ["Si", 0.3328, 0.5012, 0.5493], ["Si", 0.4994, 0.8333, 0.5502], ["Si", 0.4996, 0.3324, 0.549], ["Si", 0.6674, 0.6674, 0.5485], ["Si", 0.834, 0.0012, 0.5496], ["Si", 0.6669, 0.1672, 0.5504], ["Si", 0.8333, 0.4993, 0.5493], ["Si", 0.0009, 0.8346, 0.5489], ["Si", 0.9992, 0.334, 0.5506], ["C", 0.1667, 0.5, 0.5358], ["C", 0.3333, 0.8333, 0.5358], ["C", 0.1667, 1.0, 0.5358], ["C", 0.3333, 0.3333, 0.5358], ["C", 0.5, 0.6667, 0.5358], ["C", 0.5, 0.1667, 0.5358], ["C", 0.6667, 0.5, 0.5358], ["C", 0.8333, 0.8333, 0.5358], ["C", 0.6667, 1.0, 0.5358], ["C", 0.8333, 0.3333, 0.5358], ["C", 0.0, 0.6667, 0.5358], ["C", 0.0, 0.1667, 0.5358], ["Si", 0.1667, 0.5, 0.4939], ["Si", 0.3333, 0.8333, 0.4939], ["Si", 0.1667, 1.0, 0.4939], ["Si", 0.3333, 0.3333, 0.4939], ["Si", 0.5, 0.6667, 0.4939], ["Si", 0.5, 0.1667, 0.4939], ["Si", 0.6667, 0.5, 0.4939], ["Si", 0.8333, 0.8333, 0.4939], ["Si", 0.6667, 1.0, 0.4939], ["Si", 0.8333, 0.3333, 0.4939], ["Si", 0.0, 0.6667, 0.4939], ["Si", 0.0, 0.1667, 0.4939], ["C", 0.1667, 0.6667, 0.48], ["C", 0.3333, 0.0, 0.48], ["C", 0.1667, 0.1667, 0.48], ["C", 0.3333, 0.5, 0.48], ["C", 0.5, 0.8333, 0.48], ["C", 0.5, 0.3333, 0.48], ["C", 0.6667, 0.6667, 0.48], ["C", 0.8333, 0.0, 0.48], ["C", 0.6667, 0.1667, 0.48], ["C", 0.8333, 0.5, 0.48], ["C", 0.0, 0.8333, 0.48], ["C", 0.0, 0.3333, 0.48], ["Si", 0.1667, 0.6667, 0.4383], ["Si", 0.3333, 0.0, 0.4383], ["Si", 0.1667, 0.1667, 0.4383], ["Si", 0.3333, 0.5, 0.4383], ["Si", 0.5, 0.8333, 0.4383], ["Si", 0.5, 0.3333, 0.4383], ["Si", 0.6667, 0.6667, 0.4383], ["Si", 0.8333, 0.0, 0.4383], ["Si", 0.6667, 0.1667, 0.4383], ["Si", 0.8333, 0.5, 0.4383], ["Si", 0.0, 0.8333, 0.4383], ["Si", 0.0, 0.3333, 0.4383], ["C", 1.0, 0.5, 0.4246], ["C", 0.1667, 0.8333, 0.4246], ["C", 0.0, 0.0, 0.4246], ["C", 0.1667, 0.3333, 0.4246], ["C", 0.3333, 0.6667, 0.4246], ["C", 0.3333, 0.1667, 0.4246], ["C", 0.5, 0.5, 0.4246], ["C", 0.6667, 0.8333, 0.4246], ["C", 0.5, 1.0, 0.4246], ["C", 0.6667, 0.3333, 0.4246], ["C", 0.8333, 0.6667, 0.4246], ["C", 0.8333, 0.1667, 0.4246], ["Si", 1.0, 0.5, 0.3827], ["Si", 0.1667, 0.8333, 0.3827], ["Si", 0.0, 0.0, 0.3827], ["Si", 0.1667, 0.3333, 0.3827], ["Si", 0.3333, 0.6667, 0.3827], ["Si", 0.3333, 0.1667, 0.3827], ["Si", 0.5, 0.5, 0.3827], ["Si", 0.6667, 0.8333, 0.3827], ["Si", 0.5, 1.0, 0.3827], ["Si", 0.6667, 0.3333, 0.3827], ["Si", 0.8333, 0.6667, 0.3827], ["Si", 0.8333, 0.1667, 0.3827], ["C", 0.1667, 0.6667, 0.3688], ["C", 0.3333, 0.0, 0.3688], ["C", 0.1667, 0.1667, 0.3688], ["C", 0.3333, 0.5, 0.3688], ["C", 0.5, 0.8333, 0.3688], ["C", 0.5, 0.3333, 0.3688], ["C", 0.6667, 0.6667, 0.3688], ["C", 0.8333, 0.0, 0.3688], ["C", 0.6667, 0.1667, 0.3688], ["C", 0.8333, 0.5, 0.3688], ["C", 0.0, 0.8333, 0.3688], ["C", 0.0, 0.3333, 0.3688], ["H", 0.1667, 0.6667, 0.3452], ["H", 0.3333, 0.0, 0.3452], ["H", 0.1667, 0.1667, 0.3452], ["H", 0.3333, 0.5, 0.3452], ["H", 0.5, 0.8333, 0.3452], ["H", 0.5, 0.3333, 0.3452], ["H", 0.6667, 0.6667, 0.3452], ["H", 0.8333, 0.0, 0.3452], ["H", 0.6667, 0.1667, 0.3452], ["H", 0.8333, 0.5, 0.3452], ["H", 0.0, 0.8333, 0.3452], ["H", 0.0, 0.3333, 0.3452], ["Si", 0.0065, 0.5009, 0.999], ["Si", 0.1639, 0.8336, 0.0031], ["Si", 0.995, 0.9955, 0.9991], ["Si", 0.1701, 0.3353, 0.9984], ["Si", 0.3342, 0.6647, 0.0021], ["Si", 0.3335, 0.1617, 0.0003], ["Si", 0.4946, 0.4911, 0.9988], ["Si", 0.6547, 0.824, 0.0045], ["Si", 0.4899, 0.9933, 0.9976], ["Si", 0.6653, 0.3324, 0.9989], ["Si", 0.8328, 0.6699, 0.9994], ["Si", 0.8302, 0.1627, 0.9997], ["C", 0.1669, 0.6651, 0.0149], ["C", 0.3325, 0.9986, 0.0153], ["C", 0.1643, 0.1645, 0.0116], ["C", 0.3329, 0.4973, 0.015], ["C", 0.4951, 0.8332, 0.0154], ["C", 0.4995, 0.3298, 0.0143], ["C", 0.6631, 0.66, 0.0141], ["C", 0.8281, 0.9953, 0.0136], ["C", 0.663, 0.1626, 0.0118], ["C", 0.836, 0.5012, 0.0114], ["C", 0.9961, 0.8328, 0.0148], ["C", 0.9989, 0.3295, 0.0127], ["Si", 0.1666, 0.6658, 0.056], ["Si", 0.3343, 0.0004, 0.056], ["Si", 0.1663, 0.1665, 0.0548], ["Si", 0.3334, 0.499, 0.0558], ["Si", 0.4983, 0.8336, 0.0564], ["Si", 0.4999, 0.3327, 0.0554], ["Si", 0.6658, 0.6642, 0.0557], ["Si", 0.8327, 0.9994, 0.0557], ["Si", 0.665, 0.1653, 0.0546], ["Si", 0.8342, 0.5005, 0.0546], ["Si", 0.999, 0.8335, 0.0559], ["Si", 0.0001, 0.3327, 0.055], ["C", 0.1667, 0.5, 0.0694], ["C", 0.3333, 0.8333, 0.0694], ["C", 0.1667, 1.0, 0.0694], ["C", 0.3333, 0.3333, 0.0694], ["C", 0.5, 0.6667, 0.0694], ["C", 0.5, 0.1667, 0.0694], ["C", 0.6667, 0.5, 0.0694], ["C", 0.8333, 0.8333, 0.0694], ["C", 0.6667, 1.0, 0.0694], ["C", 0.8333, 0.3333, 0.0694], ["C", 0.0, 0.6667, 0.0694], ["C", 0.0, 0.1667, 0.0694], ["Si", 0.1667, 0.5, 0.1112], ["Si", 0.3333, 0.8333, 0.1112], ["Si", 0.1667, 1.0, 0.1112], ["Si", 0.3333, 0.3333, 0.1112], ["Si", 0.5, 0.6667, 0.1112], ["Si", 0.5, 0.1667, 0.1112], ["Si", 0.6667, 0.5, 0.1112], ["Si", 0.8333, 0.8333, 0.1112], ["Si", 0.6667, 1.0, 0.1112], ["Si", 0.8333, 0.3333, 0.1112], ["Si", 0.0, 0.6667, 0.1112], ["Si", 0.0, 0.1667, 0.1112], ["C", 0.1667, 0.6667, 0.1251], ["C", 0.3333, 0.0, 0.1251], ["C", 0.1667, 0.1667, 0.1251], ["C", 0.3333, 0.5, 0.1251], ["C", 0.5, 0.8333, 0.1251], ["C", 0.5, 0.3333, 0.1251], ["C", 0.6667, 0.6667, 0.1251], ["C", 0.8333, 0.0, 0.1251], ["C", 0.6667, 0.1667, 0.1251], ["C", 0.8333, 0.5, 0.1251], ["C", 0.0, 0.8333, 0.1251], ["C", 0.0, 0.3333, 0.1251], ["Si", 0.1667, 0.6667, 0.1668], ["Si", 0.3333, 0.0, 0.1668], ["Si", 0.1667, 0.1667, 0.1668], ["Si", 0.3333, 0.5, 0.1668], ["Si", 0.5, 0.8333, 0.1668], ["Si", 0.5, 0.3333, 0.1668], ["Si", 0.6667, 0.6667, 0.1668], ["Si", 0.8333, 0.0, 0.1668], ["Si", 0.6667, 0.1667, 0.1668], ["Si", 0.8333, 0.5, 0.1668], ["Si", 0.0, 0.8333, 0.1668], ["Si", 0.0, 0.3333, 0.1668], ["C", 1.0, 0.5, 0.1806], ["C", 0.1667, 0.8333, 0.1806], ["C", 0.0, 0.0, 0.1806], ["C", 0.1667, 0.3333, 0.1806], ["C", 0.3333, 0.6667, 0.1806], ["C", 0.3333, 0.1667, 0.1806], ["C", 0.5, 0.5, 0.1806], ["C", 0.6667, 0.8333, 0.1806], ["C", 0.5, 1.0, 0.1806], ["C", 0.6667, 0.3333, 0.1806], ["C", 0.8333, 0.6667, 0.1806], ["C", 0.8333, 0.1667, 0.1806], ["Si", 1.0, 0.5, 0.2224], ["Si", 0.1667, 0.8333, 0.2224], ["Si", 0.0, 0.0, 0.2224], ["Si", 0.1667, 0.3333, 0.2224], ["Si", 0.3333, 0.6667, 0.2224], ["Si", 0.3333, 0.1667, 0.2224], ["Si", 0.5, 0.5, 0.2224], ["Si", 0.6667, 0.8333, 0.2224], ["Si", 0.5, 1.0, 0.2224], ["Si", 0.6667, 0.3333, 0.2224], ["Si", 0.8333, 0.6667, 0.2224], ["Si", 0.8333, 0.1667, 0.2224], ["C", 0.1667, 0.6667, 0.2363], ["C", 0.3333, 0.0, 0.2363], ["C", 0.1667, 0.1667, 0.2363], ["C", 0.3333, 0.5, 0.2363], ["C", 0.5, 0.8333, 0.2363], ["C", 0.5, 0.3333, 0.2363], ["C", 0.6667, 0.6667, 0.2363], ["C", 0.8333, 0.0, 0.2363], ["C", 0.6667, 0.1667, 0.2363], ["C", 0.8333, 0.5, 0.2363], ["C", 0.0, 0.8333, 0.2363], ["C", 0.0, 0.3333, 0.2363], ["H", 0.1667, 0.6667, 0.26], ["H", 0.3333, 0.0, 0.26], ["H", 0.1667, 0.1667, 0.26], ["H", 0.3333, 0.5, 0.26], ["H", 0.5, 0.8333, 0.26], ["H", 0.5, 0.3333, 0.26], ["H", 0.6667, 0.6667, 0.26], ["H", 0.8333, 0.0, 0.26], ["H", 0.6667, 0.1667, 0.26], ["H", 0.8333, 0.5, 0.26], ["H", 0.0, 0.8333, 0.26], ["H", 0.0, 0.3333, 0.26], ["O", 0.3426, 0.1562, 0.9645], ["O", 0.3842, 0.4803, 0.7459], ["O", 0.5883, 0.0504, 0.8333], ["Zr", 0.2051, 0.2126, 0.6694], ["B", 0.4806, 0.7359, 0.9501], ["Zr", 0.4959, 0.9599, 0.9107], ["N", 0.0119, 0.7006, 0.8377], ["N", 0.0032, 0.5074, 0.7248], ["B", 0.4179, 0.513, 0.6939], ["N", 0.9725, 0.5201, 0.6453], ["N", 0.6863, 0.3414, 0.7776], ["O", 0.5965, 0.832, 0.8296], ["B", 0.7856, 0.9065, 0.7272], ["B", 0.239, 0.8607, 0.8916], ["N", 0.3562, 0.9038, 0.8718], ["N", 0.3377, 0.6525, 0.9628], ["O", 0.006, 0.1773, 0.6886], ["Zr", 0.9134, 0.4734, 0.7678], ["Zr", 0.0259, 0.7544, 0.9317], ["N", 0.9083, 0.3135, 0.9208], ["O", 0.8556, 0.7772, 0.9083], ["O", 0.537, 0.1627, 0.9079], ["O", 0.5337, 0.7824, 0.9224], ["N", 0.477, 0.4659, 0.9612], ["B", 0.327, 0.6675, 0.6775], ["O", 0.8695, 0.2485, 0.7607], ["O", 0.3375, 0.3371, 0.9195], ["B", 0.3392, 0.3985, 0.9466], ["B", 0.353, 0.5838, 0.7333], ["B", 0.3695, 0.3573, 0.7311], ["O", 0.852, 0.6757, 0.6376], ["O", 0.0099, 0.0172, 0.6412], ["N", 0.3233, 0.5715, 0.7014], ["Zr", 0.7894, 0.8524, 0.9396], ["N", 0.1999, 0.3786, 0.9597], ["O", 0.8276, 0.146, 0.9632], ["B", 0.4884, 0.0062, 0.7481], ["Zr", 0.3152, 0.9603, 0.6684], ["B", 0.6205, 0.9488, 0.8455], ["N", 0.8278, 0.061, 0.7281], ["O", 0.5288, 0.2671, 0.8326], ["O", 0.9671, 0.981, 0.9627], ["Zr", 0.1891, 0.7095, 0.7329], ["Zr", 0.2111, 0.039, 0.7397], ["B", 0.5935, 0.5581, 0.8361], ["N", 0.3727, 0.359, 0.699], ["N", 0.9273, 0.3816, 0.8089], ["N", 0.5534, 0.6063, 0.6821], ["O", 0.8389, 0.6995, 0.9631], ["O", 0.8823, 0.414, 0.8731], ["N", 0.8443, 0.5749, 0.6837], ["O", 0.1274, 0.2303, 0.8177], ["O", 0.6819, 0.9766, 0.8739], ["Zr", 0.9065, 0.7887, 0.8621], ["Zr", 0.8897, 0.4014, 0.6872], ["O", 0.1044, 0.8536, 0.8888], ["O", 0.9279, 0.5481, 0.9226], ["B", 0.7653, 0.1211, 0.7476], ["N", 0.8351, 0.8651, 0.702], ["N", 0.2691, 0.8303, 0.9208], ["O", 0.1593, 0.4393, 0.8596], ["O", 0.6804, 0.8307, 0.6395], ["Zr", 0.8341, 0.9794, 0.6646], ["Zr", 0.727, 0.2031, 0.8014], ["O", 0.1838, 0.3359, 0.6403], ["B", 0.9569, 0.4519, 0.936], ["Zr", 0.6139, 0.4299, 0.6788], ["Zr", 0.6066, 0.4622, 0.7686], ["B", 0.9006, 0.599, 0.6538], ["O", 0.6534, 0.3537, 0.6408], ["O", 0.6067, 0.5915, 0.8056], ["O", 0.7232, 0.8134, 0.751], ["O", 0.3069, 0.1933, 0.8567], ["O", 0.9391, 0.0138, 0.8705], ["O", 0.8898, 0.8477, 0.8189], ["Zr", 0.1306, 0.2456, 0.8598], ["Zr", 0.0491, 0.8061, 0.7977], ["O", 0.5089, 0.5097, 0.6367], ["Zr", 0.0184, 0.1501, 0.7812], ["O", 0.6509, 0.5072, 0.7259], ["O", 0.1662, 0.8507, 0.6405], ["O", 0.7009, 0.63, 0.8554], ["B", 0.1979, 0.5128, 0.9583], ["N", 0.354, 0.9573, 0.7385], ["N", 0.1671, 0.8427, 0.9663], ["O", 0.3828, 0.262, 0.7491], ["O", 0.3509, 0.6829, 0.7506], ["O", 0.6147, 0.7952, 0.9683], ["O", 0.8421, 0.6341, 0.7676], ["O", 0.3278, 0.16, 0.6414], ["O", 0.1053, 0.6709, 0.7757], ["B", 0.8946, 0.3151, 0.8891], ["O", 0.4791, 0.9991, 0.6423], ["O", 0.4607, 0.4437, 0.8455], ["N", 0.0587, 0.9893, 0.772], ["O", 0.0973, 0.2054, 0.7368], ["O", 0.9066, 0.2076, 0.8731], ["B", 0.8399, 0.0563, 0.8821], ["O", 0.8259, 0.1521, 0.6437], ["Zr", 0.0297, 0.5154, 0.8425], ["B", 0.4931, 0.611, 0.6541], ["B", 0.8634, 0.1768, 0.9345], ["Zr", 0.8505, 0.6965, 0.7212], ["O", 0.685, 0.2947, 0.6967], ["B", 0.2991, 0.8806, 0.9514], ["Zr", 0.721, 0.8267, 0.7973], ["O", 0.6611, 0.3343, 0.9631], ["O", 0.2829, 0.7651, 0.6859], ["O", 0.2582, 0.9545, 0.807], ["O", 0.8163, 0.0477, 0.7986], ["O", 0.2203, 0.0559, 0.6937], ["O", 0.073, 0.8166, 0.7264], ["B", 0.4369, 0.3062, 0.845], ["B", 0.9821, 0.1529, 0.7183], ["N", 0.4511, 0.9587, 0.96], ["Zr", 0.3829, 0.0464, 0.8402], ["Zr", 0.4906, 0.2839, 0.9364], ["N", 0.6216, 0.0573, 0.7586], ["N", 0.3811, 0.6549, 0.6482], ["O", 0.8305, 0.0537, 0.9164], ["N", 0.0543, 0.506, 0.9616]]}, "definitions": "The barrier for holes is the channel's valence edge less the insulator's, and that for electrons is the insulator's conduction edge less the channel's. By our own rule, the glass's valence edge passes over one filled level for every 20 anions, which in oxides usually puts it 0.2 to 0.7 eV under the highest, and with nitrogen can put it further. Its conduction edge passes over up to as many empty levels that are spread over fewer than ten atoms.", "run_times": ["r²SCAN and HSE06 on the channel's crystal (8 atoms): 8 s on 16 vCPUs (Intel Xeon).", "melt, quench and vibrations of the glass with PET-MAD, 6 runs (116 atoms): 2,058 to 3,428 s each on 4 vCPUs (AMD EPYC).", "r²SCAN relaxation of the glass in the DFT code, 6 runs (116 atoms): 168 to 558 s each on 16 vCPUs (AMD EPYC, Intel Xeon).", "levels of the glass in the DFT code, once with HSE06 and twice with dielectric-dependent PBE0, 6 runs (116 atoms): 211 to 579 s each on 16 vCPUs (AMD EPYC, Intel Xeon).", "melt and quench of the insulator on the channel with PET-MAD, 10 runs (289 atoms): 886 to 1,670 s each on 16 vCPUs (AMD EPYC, Intel Xeon).", "r²SCAN relaxation of the stack in the DFT code, 10 runs (385 atoms): 208 to 680 s each on 16 vCPUs (AMD EPYC, Intel Xeon)."]}